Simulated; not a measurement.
{"formula": "IrPSe", "space_group": "Pca2_1", "property": "electronic permittivity and Born charges", "method": {"name": "HSE06 perturbation theory, with the ions held, on the structure from r²SCAN", "program": "dft", "known_error": "In our tests of HSE06 on 19 crystals without moments, the electronic permittivity was typically 2% from the measured one, and at worst 35% too low."}, "notes": ["The indices and the reflectance, at normal incidence, hold well below the gap and above the vibrations, and the polarisability is by Clausius and Mossotti's relation. A single permittivity is a mean over directions, and the single index and the reflectance follow from the mean electronic permittivity. The principal indices are listed lowest first, and the birefringence is their spread.", "Tensors have x along a and y in the plane of a and b, and a Born tensor is that of the atom at its site's listed position, with a row for each direction of the field.", "The structure's stability wasn't tested in HSE06.", "The values leave out spin–orbit coupling.", "The remaining notes are on the crystal's structure and ground state.", "The gap in r²SCAN is typically 20 to 30% too narrow, by our tests."], "caution": "Some of these results are doubtful; see the notes after them.", "structure": {"cell": {"a": 5.826, "b": 5.873, "c": 5.805}, "sites": [["Ir", "4a", 0.0155, 0.2309, 0], ["P", "4a", 0.1163, 0.1258, 0.3775], ["Se", "4a", 0.1135, 0.6405, 0.1059]], "relaxed_in": "r²SCAN", "starting_structure": "a calculated one from the Open Quantum Materials Database"}, "values": {"electronic_permittivity": 13.0, "refractive_index": 3.6, "principal_refractive_indices": [3.577, 3.594, 3.639], "birefringence": 0.062, "reflectance_below_the_gap": 0.32, "electronic_polarisability_Å3_per_formula_unit": 9.48, "electronic_permittivity_tensor": [[12.9, 0, 0], [0, 13.2, 0], [0, 0, 12.8]], "born_charges_e": [{"site": "Ir", "mean": -3.28, "tensor": [[-3.26, -0.52, 0.51], [-0.53, -3.25, 0.43], [0.39, 0.42, -3.34]]}, {"site": "P", "mean": 2.88, "tensor": [[2.87, -0.17, -0.51], [-0.45, 2.9, 0.4], [-0.25, 0.33, 2.87]]}, {"site": "Se", "mean": 0.4, "tensor": [[0.39, -0.13, 0.24], [-0.25, 0.34, -0.14], [0.21, -0.29, 0.47]]}]}, "ground_state": {"method": "r²SCAN", "program": "dft", "energy_above_hull_meV_per_atom": 0, "magnetic_order": "none"}, "notes_on_the_results": {"notes": ["Those differ slightly, which adds to the error of any difference between the runs, and can by itself fail a check.", "The field's k-mesh was a little too coarse. So HSE06's response is corrected by two thirds of the change that r²SCAN shows from that mesh to a converged one, since HSE06's electronic permittivity changed by about that share in our tests. Uncorrected, the mean electronic permittivity is 12.57."]}, "run_times": {"this_property": ["HSE06 single point (12 atoms, 3×3×3 k-mesh): 21 s on 16 vCPUs (AMD EPYC).", "HSE06 DFPT permittivity and Born charges with their ground state (12 atoms, 3×3×3 k-mesh): 12 min on 16 vCPUs (AMD EPYC).", "r²SCAN DFPT permittivity and Born charges with their ground state (12 atoms, 3×3×3 k-mesh): 94 s on 4 vCPUs (AMD EPYC).", "r²SCAN DFPT permittivity and Born charges with their ground state (12 atoms, 96 k-points, further k-points of its own for the field's response): 32 s on 16 vCPUs (AMD EPYC).", "Together these used 3.5 vCPU-hours."]}}